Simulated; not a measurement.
{"formula": "HfZr2InB", "space_group": "P4/mmm", "property": "electric field gradients and quadrupole couplings", "method": {"name": "r²SCAN", "program": "dft", "known_error": "In our tests on 74 crystals, 83 quadrupole couplings of various elements lay typically 10% from the measured ones, and within 25% four times in five, though small ones can be far off."}, "notes": ["The gradients are for atoms at rest. Vzz is the tensor's principal value of largest size. A coupling is the size of eQVzz/h, for the isotope's tabulated quadrupole moment Q (Stone, IAEA, INDC(NDS)-0833, 2021).", "Spin–orbit coupling is left out, which can move the gradients at and beside Hf and In. In our tests it moved some heavy elements' by next to nothing, and Bi's in Bi₂Se₃ by over half."], "caution": "Some of these results are doubtful; see the notes after them.", "structure": {"cell": {"a": 4.653, "c": 4.595}, "sites": [["Hf", "1a", 0, 0, 0], ["Zr", "2e", 0, 0.5, 0.5], ["In", "1c", 0.5, 0.5, 0], ["B", "1b", 0, 0, 0.5]], "relaxed_in": "r²SCAN", "starting_structure": "a calculated one from the Alexandria database"}, "values": {"sites": {"Hf": {"Vzz_1e21_V_per_m2": -62.6, "asymmetry": 0.0, "isotope": "177Hf", "quadrupole_coupling_size_MHz": 5100, "highest_NQR_line_MHz": 1093}, "Zr": {"Vzz_1e21_V_per_m2": -25.0, "asymmetry": 0.03, "isotope": "91Zr", "quadrupole_coupling_size_MHz": 106, "highest_NQR_line_MHz": 31.9}, "In": {"Vzz_1e21_V_per_m2": -1.05, "asymmetry": 0.0, "Vzz_axis": "along c", "isotope": "115In", "quadrupole_coupling_size_MHz": 19.6, "highest_NQR_line_MHz": 3.26}, "B": {"Vzz_1e21_V_per_m2": -0.01}}}, "ground_state": {"method": "r²SCAN", "program": "dft", "energy_above_hull_meV_per_atom": 45, "magnetic_order": "none"}, "notes_on_the_results": {"notes": ["By Löwdin's projections, In's p orbital along the axis of Vzz holds 0.90 electrons, and the two across it 0.91 each on average. These counts move charge from anions to cations, so they compare only between sites with like neighbours, and to about 0.03 electron. In our tests an imbalance of under 0.2 electron followed the gradient poorly.", "At Hf, Zr and B, a coarser mesh of k-points may change the gradient by up to a quarter, or by 0.04 × 10²¹ V/m² where it is small.", "At B the asymmetry comes out as 0.00, and 11B's coupling and highest NQR line as 0.0052 and 0.0026 MHz. Only Vzz is given as a value, and it shows only that the gradient is near zero, since in a metal so small a one may be mostly the k-mesh's noise."]}, "run_times": {"this_property": ["r²SCAN single point with electric field gradients, 2 runs (5 atoms): 35 s (1,800 k-points) and 59 s (3,888 k-points) on 4 vCPUs (Intel Xeon).", "r²SCAN single point (5 atoms, 864 k-points): 28 s on 4 vCPUs (Intel Xeon).", "Together these used 8.1 vCPU-minutes."]}}